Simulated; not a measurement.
{"formula": "Mg3Pd2Zn2Ga4", "space_group": "P-3m1", "property": "Bader charges", "method": {"name": "r²SCAN, with Bader's analysis of the density", "program": "our DFT code", "known_error": "In our tests on over 100 crystals, our DFT code's and VASP's mean charges of an element differed by 0.01 e in the median, and by about 0.3 e at most, in perchlorates, where our DFT code's match a calculation with all the electrons."}, "notes": ["Sites are numbered by element in the order of the structure's list, and are given only where an element's atoms differ by 0.05 e or more.", "A Bader charge is not an oxidation state: in a salt it's usually smaller, and in an alloy it also counts how the atoms share the space.", "Our own script averages the atoms' charges, and gives any maximum of the density on a bond between two like atoms of a non-metal or metalloid to those atoms.", "Electrons between the atoms, as in an electride, count as an atom's unless the density has a maximum there."], "structure": {"cell": {"a": 4.368, "c": 11.54}, "sites": [["Mg", "1a", 0, 0, 0], ["Mg", "2c", 0, 0, 0.2594], ["Pd", "2d", "1/3", "2/3", 0.1321], ["Zn", "2d", "1/3", "2/3", 0.5855], ["Ga", "2d", "1/3", "2/3", 0.3614], ["Ga", "2d", "1/3", "2/3", 0.8843]], "relaxed_in": "r²SCAN", "starting_structure": "a calculated one from the Alexandria database"}, "values": {"mean_charges_e": {"Mg": 1.59, "Pd": -1.48, "Zn": -0.08, "Ga": -0.41}, "charges_of_unlike_sites_e": {"Ga1": -0.63, "Ga2": -0.2}, "mean_basin_volumes_Å3": {"Mg": 6.1, "Pd": 24.6, "Zn": 19.6, "Ga": 21.0}}, "ground_state": {"method": "r²SCAN", "program": "our DFT code", "energy_above_hull_meV_per_atom": 75, "magnetic_order": "none"}, "run_times": {"this_property": ["Our DFT code, r²SCAN single point with Bader charges (11 atoms, 576 k-points): 33 s on 4 vCPUs (AMD EPYC)."]}}